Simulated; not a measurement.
{"material": "amorphous SiO₂/largely crystalline HfO₂ with an oxide layer of 50% Al and 50% In", "family": "dipole layers between amorphous silica and largely crystalline hafnia", "design": {"dopant": "Al", "codopant": "In", "share": 50}, "added_cations_1e14_per_cm2": {"Al": 3.63, "In": 3.63}, "method": "Learned potentials made this structure. NEP89 quenched the two films, and PET-MAD relaxed them, and then, with every mass set to 25 u, melted the middle of the stack at 5000 K, held it at 3200 K for 4.5 ps, cooled it to 1400 K in 9 ps and then to 100 K, and relaxed it. r²SCAN at 500 eV (PAW, Γ point, dipole correction) then relaxed it for up to 12 steps, towards 0.12 eV/Å. Atoms tagged 0 stayed where the potentials put them, and those tagged 2 moved as one body. The undoped stacks' and crystalline oxides' values were calculated beforehand in the DFT code, with the same PAW files. A threshold shift is the vacuum step of a blank, which is the same stack with a layer of HfO₂, less this stack's.", "check_against_measurements": "This method missed its check: for six elements, differences between mean shifts were 0.32 V off, where 0.25 was allowed and predicting no change gives 0.44. That supports a large change's direction, and not its size. The other quantities are unchecked. Measured with Al alone, in other stacks: +40 mV for each 10¹⁴/cm² (Suarez-Segovia et al., IEEE Electron Device Letters), and +0.12 V for 0.56 nm of its oxide (Zheng et al., IEEE Transactions on Electron Devices, 2022). No measured shift was compared for In.", "limits": "There is no silicon channel, gate metal or fixed charge, and the layer was put at the interface by hand. The potentials have no explicit long-range electrostatics. PET-MAD's energies favour large dipoles more than r²SCAN's do, so it probably exaggerates differences between layers. The slab's free faces can set its gap. The melt's height is fixed by an assumed volume for each oxide, which the added thickness mostly repeats.", "note": "This is one small glass. Its step scatters from glass to glass by 0.6 to 1.2 V, depending on the layer, so only the mean of many is a prediction. A state's shares are as the DFT code divides it among the atoms, and another division would give other shares.", "zero_of_the_shifts": "The blank only adds HfO₂ to HfO₂, which should shift nothing, yet its vacuum step lies 0.26 ± 0.05 V from that of the stack with no layer, for an unknown cause. So the zero of these shifts is unsure by about that much, and those from the blank were mostly more negative than the measured ones.", "threshold_shift_of_all_cells_V": {"mean": 0.037, "standard_error": 0.075, "cells": 128, "mean_from_the_stack_with_no_layer": 0.302}, "r2SCAN": {"vacuum_step_hafnia_less_silica_eV": -0.219, "slab_gap_eV": 3.414, "highest_filled_state_shares": {"O": 0.96, "Si": 0.0, "Hf": 0.03, "In": 0.01, "Al": 0.0}, "lowest_empty_state_shares": {"O": 0.53, "Si": 0.03, "Hf": 0.06, "In": 0.36, "Al": 0.02}, "threshold_shift_V": -1.209, "largest_force_left_eV_per_angstrom": 0.112, "dopants": {"Al": {"effective_coordination_number": 3.95, "oxygen_bond_angstrom": 1.789, "share_of_its_oxygens_on_Si": 0.29, "share_of_its_oxygens_on_Hf": 0.71}, "In": {"effective_coordination_number": 4.45, "oxygen_bond_angstrom": 2.098, "share_of_its_oxygens_on_Si": 0.19, "share_of_its_oxygens_on_Hf": 0.69}}, "Si_O_Si_bridges": 41, "oxygens_on_one_Si": 13, "O_O_bonds": 0}, "structure_from_the_learned_potentials": {"cell_angstrom": [10.5, 10.5, 29.0], "elements": "O Si Si Si O O O Si O O O Si Si O Si O Si Si Si O Si O O Si O O O Si Si O O O O O Si O O Si O O Si O O O O Si O O Si O O O O Si O Si O O O Si Si O O Si O O O O O O O O O O O O O O O Hf O O O Hf O O O Hf O O Hf O Hf O O O O Hf O O O Hf O O Hf O O Hf Hf Hf O O O Hf O Hf O O O O O Hf Hf Hf Hf O O O Hf Hf O O Hf O O O Hf Hf Hf O Hf O O O O O In Al O O Al Al O O O In In In O O Al O O O", "tags": "00111100000110111001000110100110001110100111110011010100111110001101111012212111111212121221211121122221122121122121221212122111122212221121222111111111111111111111", "positions_angstrom": [[3.377, 3.662, 6.04], [4.443, 4.417, 7.023], [7.223, 6.643, 9.19], [1.754, 10.347, 18.629], [8.256, 6.234, 12.98], [1.239, 4.268, 12.848], [4.053, 10.207, 8.488], [3.452, 9.07, 7.485], [10.32, 10.194, 5.853], [0.429, 7.787, 7.136], [9.6, 4.135, 7.351], [3.442, 10.315, 12.574], [4.654, 0.092, 9.924], [0.727, 4.237, 5.396], [4.72, 4.224, 12.857], [2.431, 9.243, 13.22], [1.514, 8.049, 13.792], [1.226, 7.245, 8.485], [0.24, 4.218, 8.47], [3.593, 5.371, 13.255], [5.361, 7.169, 6.968], [0.87, 9.965, 8.308], [9.397, 2.346, 5.362], [9.597, 8.477, 10.336], [0.92, 1.145, 10.077], [4.699, 8.564, 6.581], [8.358, 1.929, 10.012], [9.644, 3.925, 5.764], [10.428, 0.563, 8.983], [1.492, 6.899, 12.653], [9.161, 10.12, 9.674], [4.219, 6.012, 6.901], [7.773, 5.666, 7.995], [6.551, 6.678, 5.976], [2.336, 1.696, 10.674], [3.843, 1.484, 10.076], [10.13, 3.797, 9.882], [0.819, 9.331, 6.808], [1.907, 2.322, 14.952], [2.749, 7.837, 8.323], [1.814, 3.294, 6.242], [8.367, 7.701, 9.646], [2.434, 1.084, 12.171], [5.512, 9.411, 19.353], [4.641, 3.85, 11.263], [2.179, 5.476, 12.343], [6.019, 4.172, 6.631], [0.948, 5.666, 8.581], [7.753, 0.501, 10.461], [6.292, 0.211, 9.822], [9.992, 1.498, 7.73], [9.703, 8.788, 11.87], [1.41, 1.772, 5.832], [3.521, 4.205, 10.114], [2.364, 9.515, 6.357], [7.235, 5.285, 6.486], [5.986, 7.061, 15.33], [2.231, 3.258, 10.393], [0.484, 7.893, 9.79], [9.214, 2.99, 10.947], [7.398, 5.342, 11.985], [4.112, 3.984, 8.548], [5.928, 7.349, 8.496], [10.37, 1.303, 6.148], [6.796, 5.943, 10.586], [9.982, 2.2, 12.106], [1.483, 3.366, 7.84], [7.825, 0.179, 11.988], [4.106, 9.709, 11.172], [8.144, 3.986, 11.577], [2.803, 5.555, 10.78], [8.346, 4.826, 5.369], [8.787, 9.23, 19.334], [3.424, 5.378, 21.82], [10.423, 0.127, 21.817], [5.641, 4.186, 19.236], [6.923, 7.905, 21.63], [5.023, 1.63, 19.896], [9.599, 3.632, 15.125], [3.837, 8.308, 19.382], [6.945, 7.237, 17.798], [9.628, 1.733, 17.33], [0.071, 8.523, 14.396], [10.424, 3.904, 23.206], [1.623, 9.04, 19.587], [8.672, 2.61, 23.577], [8.753, 1.823, 19.992], [1.674, 1.241, 22.1], [4.566, 3.029, 13.911], [5.173, 7.863, 23.586], [3.424, 3.903, 23.203], [1.581, 4.674, 16.463], [5.176, 1.24, 22.1], [0.419, 7.186, 17.708], [1.482, 6.583, 20.039], [3.334, 10.15, 18.329], [3.422, 2.652, 21.616], [7.08, 8.592, 16.159], [1.331, 1.121, 19.562], [1.678, 5.05, 23.637], [3.424, 0.125, 21.814], [8.674, 6.496, 22.117], [1.673, 2.61, 23.571], [6.18, 4.904, 13.022], [1.5, 5.364, 18.472], [8.674, 10.307, 23.634], [10.425, 5.38, 21.824], [7.145, 8.158, 19.584], [10.423, 9.16, 23.212], [8.998, 9.89, 13.44], [5.262, 6.835, 19.917], [5.174, 2.609, 23.572], [10.416, 2.655, 21.619], [3.298, 3.208, 16.0], [5.174, 5.049, 23.636], [10.304, 7.948, 19.528], [10.415, 7.907, 21.631], [8.671, 7.864, 23.592], [2.107, 7.472, 15.19], [6.922, 2.653, 21.617], [5.782, 9.857, 16.629], [8.673, 1.243, 22.102], [4.997, 0.755, 17.824], [5.176, 6.492, 22.114], [6.925, 3.902, 23.205], [0.974, 10.241, 17.24], [7.139, 4.548, 16.536], [4.594, 1.615, 15.985], [3.687, 3.34, 19.61], [3.424, 9.158, 23.209], [6.926, 5.378, 21.822], [1.675, 10.305, 23.631], [10.384, 2.54, 19.128], [5.173, 10.305, 23.632], [1.671, 7.864, 23.584], [8.676, 5.051, 23.638], [5.442, 5.7, 17.919], [0.353, 2.7, 13.866], [6.924, 9.158, 23.212], [9.142, 9.164, 16.49], [1.674, 6.493, 22.114], [6.925, 0.125, 21.817], [3.422, 7.903, 21.629], [8.702, 6.736, 20.038], [7.124, 1.568, 14.599], [3.41, 2.416, 17.894], [7.879, 2.592, 16.18], [5.408, 1.47, 14.43], [3.473, 5.113, 18.657], [10.107, 4.32, 18.088], [10.275, 4.746, 16.33], [10.311, 7.793, 16.112], [4.642, 0.225, 13.507], [9.986, 0.76, 14.668], [4.427, 4.909, 16.227], [7.598, 5.696, 14.874], [3.946, 6.798, 15.514], [6.937, 2.637, 19.535], [4.057, 7.362, 17.63], [9.496, 6.256, 15.755], [10.042, 0.271, 16.419], [7.627, 8.924, 14.285], [6.762, 1.737, 17.732], [1.598, 3.698, 19.629]]}, "structure_after_r2SCAN": {"cell_angstrom": [10.5, 10.5, 29.0], "elements": "O Si Si Si O O O Si O O O Si Si O Si O Si Si Si O Si O O Si O O O Si Si O O O O O Si O O Si O O Si O O O O Si O O Si O O O O Si O Si O O O Si Si O O Si O O O O O O O O O O O O O O O Hf O O O Hf O O O Hf O O Hf O Hf O O O O Hf O O O Hf O O Hf O O Hf Hf Hf O O O Hf O Hf O O O O O Hf Hf Hf Hf O O O Hf Hf O O Hf O O O Hf Hf Hf O Hf O O O O O In Al O O Al Al O O O In In In O O Al O O O", "tags": "00111100000110111001000110100110001110100111110011010100111110001101111012212111111212121221211121122221122121122121221212122111122212221121222111111111111111111111", "positions_angstrom": [[3.377, 3.662, 6.04], [4.443, 4.417, 7.023], [7.242, 6.664, 9.171], [2.019, 10.646, 18.429], [8.464, 6.241, 12.799], [1.278, 4.484, 12.736], [4.053, 10.207, 8.488], [3.452, 9.07, 7.485], [10.32, 10.194, 5.853], [0.429, 7.787, 7.136], [9.6, 4.135, 7.351], [3.674, 10.433, 12.524], [4.727, 0.168, 9.857], [0.727, 4.237, 5.396], [4.797, 4.428, 12.772], [2.836, 9.289, 13.272], [1.702, 8.222, 13.692], [1.226, 7.245, 8.485], [0.24, 4.218, 8.47], [3.657, 5.563, 13.122], [5.361, 7.169, 6.968], [0.87, 9.965, 8.308], [9.397, 2.346, 5.362], [9.603, 8.512, 10.315], [0.954, 1.166, 10.046], [4.699, 8.564, 6.581], [8.488, 1.944, 9.931], [9.644, 3.925, 5.764], [10.428, 0.563, 8.983], [1.604, 7.126, 12.5], [9.152, 10.126, 9.599], [4.219, 6.012, 6.901], [7.773, 5.666, 7.995], [6.551, 6.678, 5.976], [2.379, 1.716, 10.634], [3.884, 1.539, 10.008], [10.156, 3.855, 9.904], [0.819, 9.331, 6.808], [2.076, 2.561, 14.835], [2.749, 7.837, 8.323], [1.814, 3.294, 6.242], [8.361, 7.742, 9.638], [2.52, 1.069, 12.112], [5.778, 9.732, 19.128], [4.704, 3.978, 11.202], [2.237, 5.667, 12.229], [6.019, 4.172, 6.631], [0.948, 5.666, 8.581], [7.789, 0.554, 10.357], [6.349, 0.32, 9.662], [9.992, 1.498, 7.73], [9.787, 8.972, 11.797], [1.41, 1.772, 5.832], [3.536, 4.256, 10.092], [2.364, 9.515, 6.357], [7.235, 5.285, 6.486], [6.167, 7.331, 15.169], [2.272, 3.291, 10.424], [0.472, 7.886, 9.777], [9.253, 3.002, 10.942], [7.486, 5.357, 11.918], [4.112, 3.984, 8.548], [5.928, 7.349, 8.496], [10.37, 1.303, 6.148], [6.846, 5.926, 10.533], [10.05, 2.227, 12.095], [1.483, 3.366, 7.84], [7.813, 0.287, 11.888], [4.29, 9.78, 11.129], [8.105, 3.924, 11.549], [2.829, 5.644, 10.659], [8.346, 4.826, 5.369], [9.064, 9.553, 19.126], [3.719, 5.72, 21.616], [10.718, 0.469, 21.613], [5.922, 4.514, 19.051], [7.218, 8.248, 21.426], [5.324, 1.959, 19.705], [9.788, 3.928, 15.023], [4.096, 8.61, 19.185], [7.206, 7.537, 17.612], [9.898, 2.032, 17.186], [0.304, 8.845, 14.242], [10.719, 4.246, 23.002], [1.901, 9.365, 19.417], [8.967, 2.953, 23.373], [9.033, 2.143, 19.805], [1.968, 1.583, 21.896], [4.661, 3.235, 13.821], [5.467, 8.205, 23.382], [3.719, 4.245, 22.999], [1.81, 4.934, 16.293], [5.47, 1.582, 21.896], [0.661, 7.47, 17.53], [1.791, 6.918, 19.833], [3.59, 10.439, 18.104], [3.717, 2.994, 21.413], [7.3, 8.852, 15.988], [1.611, 1.44, 19.334], [1.972, 5.393, 23.433], [3.718, 0.467, 21.61], [8.968, 6.838, 21.913], [1.968, 2.952, 23.367], [6.251, 5.104, 12.967], [1.782, 5.67, 18.297], [8.969, 10.649, 23.43], [10.719, 5.722, 21.62], [7.422, 8.482, 19.39], [10.717, 9.502, 23.009], [9.16, 10.194, 13.302], [5.541, 7.169, 19.711], [5.468, 2.951, 23.368], [10.711, 2.998, 21.415], [3.517, 3.457, 15.835], [5.469, 5.392, 23.432], [10.579, 8.275, 19.335], [10.709, 8.249, 21.427], [8.966, 8.206, 23.388], [2.186, 7.545, 15.084], [7.217, 2.996, 21.414], [6.08, 10.189, 16.414], [8.968, 1.586, 21.899], [5.274, 1.032, 17.681], [5.47, 6.834, 21.91], [7.22, 4.245, 23.001], [1.201, 10.473, 17.068], [7.337, 4.856, 16.416], [4.824, 1.867, 15.845], [3.971, 3.66, 19.416], [3.718, 9.501, 23.005], [7.22, 5.721, 21.618], [1.97, 10.648, 23.427], [10.666, 2.868, 18.963], [5.467, 10.648, 23.428], [1.966, 8.206, 23.38], [8.97, 5.394, 23.434], [5.721, 5.983, 17.7], [0.494, 2.901, 13.808], [7.218, 9.5, 23.008], [9.353, 9.43, 16.336], [1.968, 6.835, 21.91], [7.219, 0.468, 21.613], [3.716, 8.246, 21.425], [8.985, 7.066, 19.83], [7.342, 1.896, 14.398], [3.675, 2.703, 17.734], [8.112, 2.881, 16.019], [5.623, 1.724, 14.302], [3.754, 5.424, 18.451], [10.352, 4.645, 17.939], [10.51, 5.063, 16.19], [10.546, 8.083, 15.951], [4.891, 0.494, 13.342], [10.148, 1.029, 14.587], [4.642, 5.165, 16.029], [7.806, 5.985, 14.746], [4.106, 7.057, 15.379], [7.238, 2.99, 19.335], [4.305, 7.675, 17.423], [9.713, 6.554, 15.583], [10.241, 0.532, 16.325], [7.888, 9.1, 14.112], [7.033, 2.038, 17.558], [1.889, 4.02, 19.45]]}, "run_times": ["melt and quench of 2 cells with the learned potential PET-MAD, 64 runs (164 atoms): 1,983 to 5,738 s each on 4 vCPUs (AMD EPYC, Intel Xeon).", "r²SCAN relaxation, 128 runs (164 atoms): 97 to 1,461 s each on 16 vCPUs (AMD EPYC, Intel Xeon).", "HSE06 single point, 4 runs (164 atoms): 412 to 609 s each on 16 vCPUs (AMD EPYC)."]}